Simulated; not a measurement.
{"material": "Hf(0001) on Ni₂Si(210) (Co₂Si structure)", "family": "metal films on ceramics with which they would react", "design": {"metal": "Hf(0001)", "substrate": "Ni2Si(210)"}, "interface": "Hf(0001) on Ni₂Si(210) (Co₂Si structure)", "metal_structure": "hcp", "model": "A clean film on a clean face, at 0 K. It is strained to a common cell with at least six of its atoms to a layer, and never to a smaller one or a multiple of that, even where the two lattices match, so it usually meets the face at many different sites. The work of adhesion is the work to part them, or twice the metal's surface energy if that is less. The contact angle follows from it by the Young–Dupré equation.", "method": "r²SCAN+rVV10 with PAW at 450 eV, in the DFT code. The learned potential PET-MAD searched for the face's reconstruction and the film's placing, and DFT relaxed the lowest that it found, with the ceramic's lower half held and the film's outer layers rigid. There is no dipole correction. Each material's crystal and surface energy, and an insulator's band edges, were calculated once beforehand, and aren't among this design's timed runs.", "check_against_measurements": {"summary": "This method failed its check. On 45 pairs that would react, changes in the work of adhesion were 1.3 J/m² from those of liquid drops, mostly read at second hand, where 0.45 was allowed and predicting none gives 0.94. Under half of the large changes had the right sign. The drops' works were divided by 0.78, for temperature. A real drop lies on the products of its reaction, while this film lies on the unreacted crystal. The angle was not scored, and the height and any barrier are unchecked.", "properties": {}}, "work_of_adhesion_J_per_m2": 4.33, "work_to_part_J_per_m2": 4.42, "work_to_part_before_sides_relax_J_per_m2": 4.87, "work_to_part_by_PET_MAD_J_per_m2": 3.9, "given_back_as_sides_relax_J_per_m2": {"film": 0.15, "ceramic": 0.3}, "contact_angle_degrees": 0, "metal_surface_energy_J_per_m2": 2.17, "ceramic_surface_energy_mean_of_both_faces_J_per_m2": 2.19, "first_layer_above_highest_ceramic_atom_angstrom": 2.0, "first_layer_to_nearest_ceramic_atom": {"Hf–Si": {"least_angstrom": 2.66, "mean_angstrom": 2.8, "film_atoms": 14, "film_atoms_near_the_least": 13, "near_means_within_angstrom": 0.35}, "Hf–Ni": {"least_angstrom": 2.41, "mean_angstrom": 2.61, "film_atoms": 14, "film_atoms_near_the_least": 11, "near_means_within_angstrom": 0.35}}, "in_the_top_angstrom_of_a_cell_of_the_bare_face": "4 Si and 8 Ni", "area_angstrom2": 124.1, "film_principal_strains": [0.0255, -0.0166], "angle_as_laid_between_film_shortest_in_plane_bond_and_face_shortest_repeat_degrees": 22.9, "k_mesh": [3, 3, 1], "crystals": ["Ni₂Si is indexed in Pnma, with a = 4.908 Å, b = 3.693 Å, c = 6.997 Å, as DFT relaxed it. It started from the Crystallography Open Database's entry 2310985, which PET-MAD relaxed first."], "structure_relaxed_by_PET_MAD": {"cell_angstrom": [[-8.869, 6.997, 0.0], [-8.869, -6.997, 0.0], [0.0, 0.0, 29.541]], "elements": ["Si", "Si", "Si", "Si", "Ni", "Ni", "Ni", "Ni", "Ni", "Ni", "Ni", "Ni", "Ni", "Ni", "Ni", "Ni", "Ni", "Ni", "Ni", "Ni", "Si", "Si", "Si", "Si", "Si", "Si", "Si", "Si", "Ni", "Ni", "Ni", "Ni", "Ni", "Ni", "Ni", "Ni", "Ni", "Ni", "Ni", "Ni", "Ni", "Ni", "Ni", "Ni", "Si", "Si", "Si", "Si", "Si", "Si", "Si", "Si", "Ni", "Ni", "Ni", "Ni", "Ni", "Ni", "Ni", "Ni", "Ni", "Ni", "Ni", "Ni", "Ni", "Ni", "Ni", "Ni", "Si", "Si", "Si", "Si", "Si", "Si", "Si", "Si", "Ni", "Ni", "Ni", "Ni", "Ni", "Ni", "Ni", "Ni", "Ni", "Ni", "Ni", "Ni", "Ni", "Ni", "Ni", "Ni", "Si", "Si", "Si", "Si", "Si", "Si", "Si", "Si", "Ni", "Ni", "Ni", "Ni", "Ni", "Ni", "Ni", "Ni", "Ni", "Ni", "Ni", "Ni", "Ni", "Ni", "Ni", "Ni", "Si", "Si", "Si", "Si", "Hf", "Hf", "Hf", "Hf", "Hf", "Hf", "Hf", "Hf", "Hf", "Hf", "Hf", "Hf", "Hf", "Hf", "Hf", "Hf", "Hf", "Hf", "Hf", "Hf", "Hf", "Hf", "Hf", "Hf", "Hf", "Hf", "Hf", "Hf", "Hf", "Hf", "Hf", "Hf", "Hf", "Hf", "Hf", "Hf", "Hf", "Hf", "Hf", "Hf", "Hf", "Hf", "Hf", "Hf", "Hf", "Hf", "Hf", "Hf", "Hf", "Hf", "Hf", "Hf", "Hf", "Hf", "Hf", "Hf"], "positions_angstrom": [[-10.465, -2.66, 5.5], [-10.465, 4.337, 5.5], [-14.896, -0.834, 5.505], [-6.028, -0.834, 5.505], [-12.64, -1.402, 5.677], [-3.772, -1.402, 5.677], [-8.207, 4.902, 5.678], [-8.207, -2.094, 5.678], [-5.788, 3.937, 5.796], [-5.788, -3.06, 5.796], [-10.222, -0.432, 5.795], [-1.353, -0.432, 5.795], [-12.26, -3.896, 6.119], [-12.26, 3.1, 6.119], [-7.825, 0.4, 6.119], [-16.694, 0.4, 6.119], [-5.504, 1.392, 6.186], [-14.372, 1.392, 6.186], [-9.936, -4.884, 6.185], [-9.936, 2.112, 6.185], [-3.207, 0.841, 6.126], [-12.076, 0.841, 6.126], [-7.64, 2.659, 6.125], [-7.64, -4.338, 6.125], [-13.454, -2.676, 7.607], [-4.586, -2.676, 7.607], [-9.021, -0.822, 7.606], [-9.021, 6.175, 7.606], [-11.232, -2.039, 7.647], [-11.232, 4.958, 7.647], [-15.668, -1.458, 7.648], [-6.799, -1.458, 7.648], [-8.898, -3.11, 7.784], [-8.898, 3.887, 7.784], [-13.333, -0.388, 7.783], [-4.464, -0.388, 7.783], [-6.468, 3.054, 8.124], [-6.468, -3.942, 8.124], [-2.033, 0.445, 8.124], [-10.902, 0.445, 8.124], [-8.604, 1.446, 8.273], [-8.604, -5.551, 8.273], [-4.169, 2.053, 8.274], [-13.038, 2.053, 8.274], [-6.369, 0.784, 8.234], [-15.237, 0.784, 8.234], [-10.803, -4.281, 8.233], [-10.803, 2.716, 8.233], [-7.666, 4.295, 9.642], [-7.666, -2.701, 9.642], [-12.101, -0.797, 9.642], [-3.232, -0.797, 9.642], [-14.315, -2.051, 9.647], [-5.446, -2.051, 9.647], [-9.88, -1.447, 9.647], [-9.88, 5.55, 9.647], [-12.0, -3.079, 9.795], [-12.0, 3.918, 9.795], [-16.434, -0.419, 9.795], [-7.565, -0.419, 9.795], [-9.545, -3.913, 10.15], [-9.575, 3.088, 10.139], [-5.129, 0.398, 10.175], [-13.976, 0.44, 10.157], [-2.82, 1.457, 10.264], [-11.672, 1.477, 10.327], [-7.283, 2.035, 10.334], [-7.215, -4.964, 10.302], [-9.474, -6.224, 10.321], [-9.448, 0.792, 10.32], [-5.055, 2.692, 10.259], [-13.878, 2.744, 10.386], [-15.16, -0.78, 11.652], [-6.338, -0.814, 11.749], [-10.747, -2.699, 11.751], [-10.767, 4.27, 11.797], [-12.952, -1.531, 11.724], [-3.999, -1.562, 11.627], [-8.567, 4.937, 11.662], [-8.441, -1.98, 11.644], [-6.236, 3.904, 11.78], [-6.138, -3.052, 12.056], [-10.636, -0.45, 11.835], [-1.719, -0.474, 11.967], [-12.656, -3.947, 12.178], [-12.628, 3.029, 12.322], [-8.222, 0.392, 12.282], [-17.09, 0.421, 12.266], [-10.374, -4.974, 12.242], [-10.24, 2.085, 12.286], [-5.895, 1.477, 12.329], [-14.814, 1.442, 12.378], [-3.634, 0.768, 12.295], [-12.724, 0.674, 12.24], [-8.085, 2.735, 12.453], [-8.127, -4.259, 12.272], [-9.433, -0.761, 14.077], [-9.332, 6.357, 14.014], [-13.88, -2.766, 13.717], [-5.034, -2.808, 14.172], [-7.15, 5.402, 13.55], [-7.198, -1.635, 14.108], [-11.578, -1.829, 13.942], [-2.832, -2.034, 13.945], [-9.354, -2.999, 13.648], [-9.231, 4.072, 14.068], [-13.714, -0.548, 14.22], [-4.926, -0.513, 13.566], [-6.893, 3.114, 14.372], [-6.996, -4.256, 14.277], [-2.568, 0.402, 14.32], [-11.314, 0.619, 13.891], [-4.584, 1.979, 14.442], [-13.357, 1.928, 14.446], [-9.308, -5.314, 14.384], [-8.975, 1.467, 14.402], [-11.346, -4.101, 14.244], [-11.092, 2.775, 14.402], [-6.718, 0.705, 14.344], [-15.817, 0.511, 14.354], [-16.168, -1.706, 16.167], [-19.363, -1.246, 16.413], [-21.393, -3.612, 16.591], [-23.139, -6.214, 16.572], [-20.552, 1.674, 16.622], [-22.526, -0.666, 16.116], [-24.404, -3.151, 16.499], [-17.357, 1.183, 16.608], [-23.81, 2.191, 16.628], [-25.737, -0.215, 16.549], [-27.583, -2.758, 16.236], [-26.929, 2.822, 16.522], [-28.882, 0.293, 16.329], [-21.818, 4.634, 16.302], [-16.018, 0.078, 19.014], [-19.185, 0.592, 19.035], [-21.132, -1.811, 18.927], [-23.07, -4.376, 19.011], [-20.493, 3.63, 18.931], [-22.384, 1.093, 19.005], [-24.238, -1.347, 18.936], [-26.228, -3.812, 18.93], [-23.653, 4.176, 18.887], [-25.593, 1.628, 19.026], [-27.486, -0.9, 18.923], [-17.93, -2.339, 18.907], [-19.876, -4.89, 18.944], [-30.575, -0.423, 18.931], [-16.192, -1.731, 21.528], [-19.359, -1.232, 21.528], [-21.259, -3.73, 21.528], [-23.16, -6.229, 21.528], [-20.626, 1.767, 21.528], [-22.526, -0.732, 21.528], [-24.427, -3.231, 21.528], [-17.459, 1.267, 21.528], [-23.793, 2.267, 21.528], [-25.694, -0.232, 21.528], [-27.594, -2.731, 21.528], [-26.961, 2.766, 21.528], [-28.861, 0.268, 21.528], [-21.893, 4.765, 21.528], [-15.981, 0.101, 24.041], [-19.148, 0.601, 24.041], [-21.048, -1.898, 24.041], [-22.949, -4.397, 24.041], [-20.415, 3.599, 24.041], [-22.315, 1.1, 24.041], [-24.216, -1.398, 24.041], [-26.116, -3.897, 24.041], [-23.582, 4.099, 24.041], [-25.483, 1.6, 24.041], [-27.383, -0.898, 24.041], [-17.881, -2.398, 24.041], [-19.781, -4.897, 24.041], [-30.55, -0.399, 24.041]]}, "structure_relaxed_by_DFT": {"cell_angstrom": [[-8.869, 6.997, 0.0], [-8.869, -6.997, 0.0], [0.0, 0.0, 29.541]], "elements": ["Si", "Si", "Si", "Si", "Ni", "Ni", "Ni", "Ni", "Ni", "Ni", "Ni", "Ni", "Ni", "Ni", "Ni", "Ni", "Ni", "Ni", "Ni", "Ni", "Si", "Si", "Si", "Si", "Si", "Si", "Si", "Si", "Ni", "Ni", "Ni", "Ni", "Ni", "Ni", "Ni", "Ni", "Ni", "Ni", "Ni", "Ni", "Ni", "Ni", "Ni", "Ni", "Si", "Si", "Si", "Si", "Si", "Si", "Si", "Si", "Ni", "Ni", "Ni", "Ni", "Ni", "Ni", "Ni", "Ni", "Ni", "Ni", "Ni", "Ni", "Ni", "Ni", "Ni", "Ni", "Si", "Si", "Si", "Si", "Si", "Si", "Si", "Si", "Ni", "Ni", "Ni", "Ni", "Ni", "Ni", "Ni", "Ni", "Ni", "Ni", "Ni", "Ni", "Ni", "Ni", "Ni", "Ni", "Si", "Si", "Si", "Si", "Si", "Si", "Si", "Si", "Ni", "Ni", "Ni", "Ni", "Ni", "Ni", "Ni", "Ni", "Ni", "Ni", "Ni", "Ni", "Ni", "Ni", "Ni", "Ni", "Si", "Si", "Si", "Si", "Hf", "Hf", "Hf", "Hf", "Hf", "Hf", "Hf", "Hf", "Hf", "Hf", "Hf", "Hf", "Hf", "Hf", "Hf", "Hf", "Hf", "Hf", "Hf", "Hf", "Hf", "Hf", "Hf", "Hf", "Hf", "Hf", "Hf", "Hf", "Hf", "Hf", "Hf", "Hf", "Hf", "Hf", "Hf", "Hf", "Hf", "Hf", "Hf", "Hf", "Hf", "Hf", "Hf", "Hf", "Hf", "Hf", "Hf", "Hf", "Hf", "Hf", "Hf", "Hf", "Hf", "Hf", "Hf", "Hf"], "positions_angstrom": [[-10.465, -2.66, 5.5], [-10.465, 4.337, 5.5], [-14.896, -0.834, 5.505], [-6.028, -0.834, 5.505], [-12.64, -1.402, 5.677], [-3.772, -1.402, 5.677], [-8.207, 4.902, 5.678], [-8.207, -2.094, 5.678], [-5.788, 3.937, 5.796], [-5.788, -3.06, 5.796], [-10.222, -0.432, 5.795], [-1.353, -0.432, 5.795], [-12.26, -3.896, 6.119], [-12.26, 3.1, 6.119], [-7.825, 0.4, 6.119], [-16.694, 0.4, 6.119], [-5.504, 1.392, 6.186], [-14.372, 1.392, 6.186], [-9.936, -4.884, 6.185], [-9.936, 2.112, 6.185], [-3.207, 0.841, 6.126], [-12.076, 0.841, 6.126], [-7.64, 2.659, 6.125], [-7.64, -4.338, 6.125], [-13.454, -2.676, 7.607], [-4.586, -2.676, 7.607], [-9.021, -0.822, 7.606], [-9.021, 6.175, 7.606], [-11.232, -2.039, 7.647], [-11.232, 4.958, 7.647], [-15.668, -1.458, 7.648], [-6.799, -1.458, 7.648], [-8.898, -3.11, 7.784], [-8.898, 3.887, 7.784], [-13.333, -0.388, 7.783], [-4.464, -0.388, 7.783], [-6.468, 3.054, 8.124], [-6.468, -3.942, 8.124], [-2.033, 0.445, 8.124], [-10.902, 0.445, 8.124], [-8.604, 1.446, 8.273], [-8.604, -5.551, 8.273], [-4.169, 2.053, 8.274], [-13.038, 2.053, 8.274], [-6.369, 0.784, 8.234], [-15.237, 0.784, 8.234], [-10.803, -4.281, 8.233], [-10.803, 2.716, 8.233], [-7.666, 4.295, 9.642], [-7.666, -2.701, 9.642], [-12.101, -0.797, 9.642], [-3.232, -0.797, 9.642], [-14.315, -2.051, 9.647], [-5.446, -2.051, 9.647], [-9.88, -1.447, 9.647], [-9.88, 5.55, 9.647], [-12.0, -3.079, 9.795], [-12.0, 3.918, 9.795], [-16.434, -0.419, 9.795], [-7.565, -0.419, 9.795], [-9.546, -3.914, 10.135], [-9.566, 3.08, 10.124], [-5.132, 0.398, 10.162], [-13.968, 0.436, 10.145], [-2.814, 1.429, 10.267], [-11.641, 1.45, 10.307], [-7.255, 2.054, 10.31], [-7.206, -4.932, 10.304], [-9.458, -6.21, 10.328], [-9.405, 0.807, 10.353], [-5.011, 2.678, 10.292], [-13.854, 2.721, 10.383], [-15.177, -0.817, 11.614], [-6.323, -0.838, 11.738], [-10.721, -2.667, 11.732], [-10.779, 4.299, 11.728], [-12.953, -1.472, 11.702], [-4.012, -1.509, 11.619], [-8.562, 4.891, 11.654], [-8.436, -2.037, 11.636], [-6.217, 3.889, 11.787], [-6.138, -3.084, 12.003], [-10.619, -0.419, 11.828], [-1.73, -0.455, 11.944], [-12.62, -3.886, 12.176], [-12.618, 3.073, 12.274], [-8.197, 0.342, 12.273], [-17.084, 0.39, 12.219], [-10.354, -4.93, 12.228], [-10.235, 2.127, 12.301], [-5.876, 1.453, 12.305], [-14.79, 1.37, 12.35], [-3.597, 0.836, 12.354], [-12.654, 0.726, 12.26], [-8.055, 2.682, 12.43], [-8.09, -4.304, 12.327], [-9.438, -0.779, 14.056], [-9.337, 6.308, 13.935], [-13.876, -2.748, 13.711], [-5.02, -2.774, 14.109], [-7.148, 5.41, 13.539], [-7.18, -1.593, 13.972], [-11.584, -1.855, 13.863], [-2.816, -2.052, 13.887], [-9.311, -3.004, 13.691], [-9.217, 4.053, 14.027], [-13.724, -0.526, 14.138], [-4.89, -0.497, 13.582], [-6.873, 3.103, 14.33], [-6.864, -4.253, 14.254], [-2.505, 0.395, 14.352], [-11.271, 0.603, 13.933], [-4.539, 2.002, 14.385], [-13.311, 1.961, 14.371], [-9.192, -5.363, 14.303], [-8.922, 1.448, 14.367], [-11.276, -4.11, 14.262], [-11.049, 2.764, 14.415], [-6.657, 0.716, 14.347], [-15.831, 0.509, 14.317], [-16.137, -1.692, 16.176], [-19.341, -1.255, 16.38], [-21.401, -3.602, 16.533], [-23.123, -6.177, 16.489], [-20.551, 1.688, 16.598], [-22.522, -0.672, 16.132], [-24.438, -3.115, 16.439], [-17.346, 1.208, 16.566], [-23.802, 2.205, 16.579], [-25.723, -0.207, 16.499], [-27.623, -2.73, 16.27], [-26.878, 2.82, 16.479], [-28.864, 0.291, 16.345], [-21.819, 4.644, 16.284], [-16.001, 0.054, 18.934], [-19.168, 0.574, 18.959], [-21.133, -1.794, 18.848], [-23.094, -4.364, 18.922], [-20.497, 3.647, 18.882], [-22.387, 1.07, 18.93], [-24.222, -1.349, 18.854], [-26.245, -3.793, 18.857], [-23.663, 4.186, 18.83], [-25.585, 1.625, 18.956], [-27.486, -0.892, 18.872], [-17.916, -2.345, 18.84], [-19.869, -4.881, 18.879], [-30.57, -0.414, 18.831], [-16.186, -1.73, 21.463], [-19.353, -1.23, 21.463], [-21.253, -3.729, 21.463], [-23.154, -6.228, 21.463], [-20.62, 1.768, 21.463], [-22.52, -0.731, 21.463], [-24.421, -3.229, 21.463], [-17.452, 1.268, 21.463], [-23.787, 2.268, 21.463], [-25.688, -0.231, 21.463], [-27.588, -2.73, 21.463], [-26.954, 2.768, 21.463], [-28.855, 0.269, 21.463], [-21.887, 4.767, 21.463], [-15.974, 0.102, 23.977], [-19.142, 0.602, 23.977], [-21.042, -1.897, 23.977], [-22.943, -4.396, 23.977], [-20.409, 3.601, 23.977], [-22.309, 1.102, 23.977], [-24.21, -1.397, 23.977], [-26.11, -3.896, 23.977], [-23.576, 4.1, 23.977], [-25.476, 1.602, 23.977], [-27.377, -0.897, 23.977], [-17.875, -2.396, 23.977], [-19.775, -4.895, 23.977], [-30.544, -0.398, 23.977]]}, "work_of_adhesion_is_capped": "The calculated work to part is larger than the metal's own work of cohesion, so the work of adhesion is the latter. The work to part is the interface's, and a margin of under about 0.1 J/m² doesn't settle which would break first.", "notes_on_the_results": {"warnings": ["By PET-MAD's energies of known phases, these two would react, by 0.41 eV an atom. This is their contact before any new phase has grown."]}, "run_times": ["search of a film's placings with PET-MAD (176 atoms): 203 s on 16 vCPUs (AMD EPYC).", "r²SCAN+rVV10 relaxation of a slab (176 atoms): 511 s on 60 vCPUs (Intel Xeon).", "r²SCAN+rVV10 relaxation of a slab, 4 runs (56 to 120 atoms): 136 to 2,400 s each on 16 vCPUs (AMD EPYC, Intel Xeon)."]}